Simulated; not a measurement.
{"formula": "C3H12F3N", "space_group": "Pnma", "property": "electric field gradients and quadrupole couplings", "method": {"name": "r²SCAN+rVV10", "program": "dft", "known_error": "In our tests on 74 crystals, 83 quadrupole couplings of various elements lay typically 10% from the measured ones, and within 25% four times in five, though small ones can be far off."}, "notes": ["The gradients are for atoms at rest. Vzz is the tensor's principal value of largest size. A coupling is the size of eQVzz/h, for the isotope's tabulated quadrupole moment Q (Stone, IAEA, INDC(NDS)-0833, 2021). A site's number counts its element's sites in the structure's order.", "Our tests had no ²H, and no ¹⁴N in a molecule. Where water or a CH₃, NH₃ or NH₄ group turns, a measured coupling is an average, and can be far smaller.", "The remaining notes are on the crystal's structure and ground state.", "In a crystal of molecules, the gap in r²SCAN+rVV10 was typically 35 to 45% narrower than by G₀W₀ in our tests."], "structure": {"cell": {"a": 10.406, "b": 9.217, "c": 6.206}, "sites": [["C", "4c", 0.0778, 0.25, 0.0377], ["C", "8d", 0.0673, 0.6176, 0.7197], ["H", "4c", 0.0047, 0.25, 0.912], ["H", "4c", 0.0827, 0.25, 0.3703], ["H", "8d", -0.0062, 0.023, 0.2596], ["H", "8d", 0.1088, 0.6193, 0.5588], ["H", "8d", 0.1433, 0.6183, 0.8399], ["H", "8d", 0.1369, 0.1529, 0.0261], ["H", "8d", 0.2487, 0.6382, 0.163], ["N", "4c", 0.0124, 0.25, 0.2507], ["F", "4c", 0.1812, 0.25, 0.5745], ["F", "8d", 0.1928, 0.5641, 0.2309]], "relaxed_in": "r²SCAN+rVV10", "starting_structure": "a calculated one from the Materials Project"}, "values": {"sites": {"C1": {"Vzz_1e21_V_per_m2": 3.93, "asymmetry": 0.07}, "C2": {"Vzz_1e21_V_per_m2": 4.02, "asymmetry": 0.02}, "H1": {"Vzz_1e21_V_per_m2": 2.73, "asymmetry": 0.08, "isotope": "2H", "quadrupole_coupling_size_MHz": 0.188, "highest_NQR_line_MHz": 0.145}, "H2": {"Vzz_1e21_V_per_m2": 2.28, "asymmetry": 0.0, "isotope": "2H", "quadrupole_coupling_size_MHz": 0.157, "highest_NQR_line_MHz": 0.118}, "H3": {"Vzz_1e21_V_per_m2": 2.71, "asymmetry": 0.07, "isotope": "2H", "quadrupole_coupling_size_MHz": 0.187, "highest_NQR_line_MHz": 0.144}, "H4": {"Vzz_1e21_V_per_m2": 2.66, "asymmetry": 0.08, "isotope": "2H", "quadrupole_coupling_size_MHz": 0.184, "highest_NQR_line_MHz": 0.142}, "H5": {"Vzz_1e21_V_per_m2": 2.75, "asymmetry": 0.08, "isotope": "2H", "quadrupole_coupling_size_MHz": 0.19, "highest_NQR_line_MHz": 0.146}, "H6": {"Vzz_1e21_V_per_m2": 2.69, "asymmetry": 0.07, "isotope": "2H", "quadrupole_coupling_size_MHz": 0.186, "highest_NQR_line_MHz": 0.143}, "H7": {"Vzz_1e21_V_per_m2": 2.21, "asymmetry": 0.01, "isotope": "2H", "quadrupole_coupling_size_MHz": 0.153, "highest_NQR_line_MHz": 0.115}, "N": {"Vzz_1e21_V_per_m2": -2.82, "asymmetry": 0.06, "Vzz_axis": "towards a neighbouring H", "isotope": "14N", "quadrupole_coupling_size_MHz": 1.39, "highest_NQR_line_MHz": 1.07}, "F1": {"Vzz_1e21_V_per_m2": -6.17, "asymmetry": 0.02}, "F2": {"Vzz_1e21_V_per_m2": 17.6, "asymmetry": 0.01}}}, "ground_state": {"method": "r²SCAN+rVV10", "program": "dft", "energy_above_hull_meV_per_atom": 80, "magnetic_order": "none"}, "notes_on_the_results": {"notes": ["Among the atoms of N, Vzz lies along 2 different directions.", "By Löwdin's projections, N's p orbital along the axis of Vzz holds 1.38 electrons, and the two across it 1.22 each on average. These counts move charge from anions to cations, so they compare only between sites with like neighbours, and to about 0.03 electron. In our tests an imbalance of under 0.2 electron followed the gradient poorly."]}, "run_times": {"this_property": ["r²SCAN+rVV10 single point with electric field gradients (76 atoms, 60 k-points): 16 s on 16 vCPUs (AMD EPYC).", "r²SCAN+rVV10 single point (76 atoms, 60 k-points): 22 s on 16 vCPUs (AMD EPYC).", "Together these used 10 vCPU-minutes."]}}